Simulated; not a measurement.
{"formula": "WMoCr2", "space_group": "P4/mmm", "property": "magnetic ground state among collinear orders", "method": {"name": "r²SCAN", "program": "dft", "known_error": "On metals of V to Ni other than oxides and halides in our tests, it told rightly whether a magnet has a net moment or is an antiferromagnet in 82 of 96, made strong magnets' net moments 14% too large on average, and gave moments to 13 of 22 that have no magnetic order. Its competing phases and elements may have used any of our builds. Put on one zero, their energies agreed within 0.13 meV per atom in nine of ten, but about one magnetic run in fifty ended in another state."}, "notes": ["The moments are spins alone, and a site's is that within a sphere whose radius is about 0.4 of its atom's shortest bond.", "The values with spin–orbit coupling rest on a further run, with no atom moved and the spins started along c. All the others leave it out.", "Moments that are too large can reverse the polarisation's sign, as they do in iron.", "r²SCAN puts the magnetic metals Cr, Fe and Co too low in energy beside many of their compounds, so one that has been made can seem unstable, most of all where that element is among its competing phases.", "In our tests r²SCAN made most magnetic metals' net moments too large, a few by over half. A weak moment can be several times too large, and even a large one may not be real."], "caution": "Some of these results are doubtful; see the notes after them.", "values": {"magnetic_order": "ferrimagnetic", "kind_of_order_is_decided_in_this_method": false, "net_moment_μB_per_formula_unit": 0.27, "magnetisation_T": 0.057, "site_moments_μB": {"W": -0.21, "Mo": -0.28, "Cr": 0.43}, "spin_polarisation_at_fermi_level_percent": -20, "with_spin_orbit": {"sizes_of_spin_moments_μB": {"W": 0.2, "Mo": 0.27, "Cr": 0.43}, "net_spin_moment_μB_per_formula_unit": 0.28}, "without_it_on_the_same_k_points": {"sizes_of_spin_moments_μB": {"W": 0.21, "Mo": 0.28, "Cr": 0.46}, "net_spin_moment_μB_per_formula_unit": 0.31}, "list_of_orders": [{"order": "the ground state's order (spins opposed in all of the Cr–W pairs at 2.61 Å)", "energy_meV_per_magnetic_atom": 0}, {"order": "no moments", "energy_meV_per_magnetic_atom": 3.3}]}, "structure": {"cell": {"a": 4.257, "c": 3.008}, "sites": [["W", "1a", 0, 0, 0], ["Mo", "1c", 0.5, 0.5, 0], ["Cr", "2e", 0, 0.5, 0.5]], "relaxed_in": "r²SCAN", "starting_structure": "a calculated one from the Alexandria database"}, "ground_state": {"method": "r²SCAN", "program": "dft", "energy_above_hull_meV_per_atom": 168}, "notes_on_the_results": {"notes": ["Another order lies about as low in the rougher runs, and the net moment is small, so the kind of order isn't decided.", "By their coarse meshes of k-points, the list's energies can be several meV off.", "The polarisation is averaged over about 0.1 eV, and is negative since it favours the minority spin.", "Spins are opposed in all of the Cr–Mo pairs at 2.61 Å and in none of the Mo–Mo pairs at 3.01 Å. DFT often gives a metal weak moments that the real one lacks, so this one's may not be real.", "This is the lowest state found from 19 collinear starts. The list's distances and energies, per Mo or Cr atom, are from rougher runs with fewer k-points, on the structure relaxed from parallel spins. Some spins of a parallel start turned over by themselves, so there is no relaxed parallel state to compare with."]}}